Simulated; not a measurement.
{"formula": "Mg3Ni4In2", "space_group": "P-3m1", "property": "plasma frequency and Fermi velocity", "method": {"name": "r²SCAN", "program": "The DFT code and BoltzTraP2 26.3.1", "known_error": "In our tests on 28 metals, its plasma frequencies missed the measured ones by 13% in the median and were mostly too high, most of all in the magnets Fe and FeSn, at 1.7 and 2.6 times the measured."}, "notes": ["BoltzTraP2 interpolated the bands from 493 irreducible k-points. The sums over the Fermi surface are at 300 K, without spin–orbit coupling. The plasma frequency is Drude's, unscreened. All electrons are taken to have one mean free path λ, which isn't calculated. Correlations that make electrons heavier are left out."], "structure": {"cell": {"a": 4.349, "c": 8.178}, "sites": [["Mg", "1a", 0, 0, 0], ["Mg", "2d", "1/3", "2/3", 0.4222], ["Ni", "2c", 0, 0, 0.3394], ["Ni", "2d", "1/3", "2/3", 0.1055], ["In", "2d", "1/3", "2/3", 0.7868]], "relaxed_in": "r²SCAN", "starting_structure": "a calculated one from the Alexandria database"}, "values": {"plasma_frequency_eV": 5.32, "rms_fermi_velocity_1e5_m_per_s": 5.5, "resistivity_times_mean_free_path_1e-16_ohm_m2": 10.1, "lowest_plasma_frequency_eV": 4.59, "highest_plasma_frequency_eV": 5.65, "resistivity_times_mean_free_path_along_best_axis_1e-16_ohm_m2": 9.19, "resistivity_times_mean_free_path_along_worst_axis_1e-16_ohm_m2": 12.4}, "ground_state": {"method": "r²SCAN", "program": "dft", "energy_above_hull_meV_per_atom": 52, "magnetic_order": "none"}, "notes_on_the_results": {"notes": ["The plasma frequency is 5.65 eV in the ab plane and 4.59 along c, with a root mean square of 5.32. On their own k-mesh, these sums have 0.53 states per eV and atom at the Fermi level.", "The resistivity times λ is 9.19 × 10⁻¹⁶ Ω m² in the ab plane and 12.4 along c, with a harmonic mean of 10.1."]}, "run_times": {"this_property": ["r²SCAN single point with band energies (9 atoms, 405 k-points, bands at 76 k-points): 16 s on 4 vCPUs (AMD EPYC).", "r²SCAN single point with band energies, 4 runs (9 atoms, 405 k-points): from 9 s (bands at 493 k-points) to 11 s (bands at 320 k-points) on 16 vCPUs, summing to 40 s.", "BoltzTraP2, band interpolation and Boltzmann transport, 3 runs (9 atoms, 6 bands): from 7 s (76 irreducible k-points) to 9 s (493 irreducible k-points) on 4 vCPUs (AMD EPYC), summing to 24 s.", "Together these used 13 vCPU-minutes."]}}